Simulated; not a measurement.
{"formula": "RbKS", "space_group": "Pnma", "property": "band gap under pressure", "method": {"name": "r²SCAN+rVV10, from cells of slightly less and more volume with the shape and atoms relaxed, at 0 K", "program": "dft", "known_error": "In our tests of r²SCAN on nine mostly stiff crystals without moments, the gap's dE/d ln V was on average 1.0 eV from the measured one and its dE/dP 7 meV per GPa, though a soft crystal's error per GPa can be many times that."}, "notes": ["The remaining notes are on the crystal's structure and ground state.", "The gap in r²SCAN+rVV10 is typically 20 to 30% too narrow, by our tests."], "caution": "The crystal's structure or ground state is in some doubt; see the notes after the results.", "structure": {"cell": {"a": 8.135, "b": 4.977, "c": 9.38}, "sites": [["Rb", "4c", 0.0209, 0.25, 0.1821], ["K", "4c", 0.1502, 0.25, 0.576], ["S", "4c", 0.2635, 0.25, 0.8923]], "relaxed_in": "r²SCAN+rVV10", "starting_structure": "a calculated one from the Materials Project"}, "values": {"gap_slope_with_pressure_meV_per_GPa": 197, "gap_slope_with_log_volume_eV": -4.19, "least_direct_gap_slope_with_log_volume_eV": -4.19, "hydrostatic_bulk_modulus_GPa": 21.3}, "ground_state": {"method": "r²SCAN+rVV10", "program": "dft", "energy_above_hull_meV_per_atom": 0, "band_gap_eV": 2.9, "magnetic_order": "none"}, "notes_on_the_results": {"notes": ["With 2% less and more volume (steps of 0.02 in ln V), and the shape and atoms relaxed, the pressure changes by +0.44 and −0.41 GPa, which is a bulk modulus of 21.3 GPa. Each 1% of volume changes a by 0.50%, b by 0.23% and c by 0.27%.", "The r²SCAN+rVV10 gap changes by +85 meV when squeezed and by −82 meV when stretched, so dE/d ln V is −4.19 eV and dE/dP is 196.9 meV per GPa.", "The gap stays direct, so the least direct gap has nearly the same slope.", "The remaining notes are on the crystal's structure and ground state.", "Learned potentials relaxed some other structures of this formula and put them higher, and DFT didn't calculate them, so one may still be lower."]}, "run_times": {"this_property": ["r²SCAN+rVV10 relaxation in a fixed cell, 8 runs (12 atoms, 108 k-points): from 9 s (2 steps) to 14 s (4 steps) on 16 vCPUs (AMD EPYC), summing to 91 s.", "r²SCAN+rVV10 single point with band energies, 3 runs (12 atoms): from 7 s (45 k-points, bands at 46 k-points) to 8 s (24 k-points, bands at 52 k-points) on 16 vCPUs (AMD EPYC), summing to 23 s.", "Together these used 30 vCPU-minutes."]}}